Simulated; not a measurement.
{"formula": "Cu2Ti3O8", "space_group": "C2/m", "property": "infrared spectrum", "method": {"name": "r²SCAN, from the harmonic vibrations at Γ and the Born charges, with those charges from Berry phases, and with the electronic permittivity in HSE06", "program": "dft", "known_error": "In our tests of r²SCAN on 200 measured infrared and Raman lines of 41 crystals, half of the frequencies were within 1.6% and nine in ten within 7%, soft ones worst, but no intensity was compared with a measurement; none of those tests was on a magnet."}, "notes": ["In our tests HSE06's electronic permittivity was 5% below the measured one in MnO, and 7 to 25% below PBEsol+U's in four oxides.", "By symmetry, the optical modes are 10Ag + 8Bg, seen in Raman spectra alone; and 7Au + 11Bu, seen in infrared spectra alone.", "Only a few kinds of bond are examined in naming a mode's motion, so it may also stretch others.", "The lines are at their harmonic, transverse frequencies. Stability away from Γ wasn't calculated. Intensities are areas, averaged over directions and for a mole of the formula as it's written. A relative one has the largest as 100, and is null where symmetry forbids the line. Brackets give the direction of the field that is absorbed. Only the main shares of the kinetic energy are given.", "The remaining notes are on the crystal's structure and ground state.", "r²SCAN can choose the wrong magnetic order, or give one to a crystal that really has none."], "caution": "Some of these results are doubtful; see the notes after them.", "structure": {"cell": {"a": 9.652, "b": 5.802, "c": 5.111, "beta": 99.85}, "sites": [["Cu", "4i", 0.2796, 0, 0.9474], ["Ti", "2a", 0, 0, 0], ["Ti", "4h", 0, 0.263, 0.5], ["O", "4i", 0.099, 0, 0.3549], ["O", "4i", 0.3956, 0, 0.62], ["O", "8j", 0.1223, 0.2313, 0.8633]], "relaxed_in": "r²SCAN", "starting_structure": "a calculated one from the Open Quantum Materials Database"}, "values": {"infrared_active_lines": 18, "strongest_line_cm-1": 254, "its_intensity_km_per_mol": 3771, "total_intensity_km_per_mol": 17378, "highest_polar_longitudinal_frequency_cm-1": 766, "lines": [{"frequency_cm-1": 82, "symmetry": "Bg", "relative_intensity": null, "raman_active": true, "kinetic_energy": "Ti 92%"}, {"frequency_cm-1": 92, "symmetry": "Bu (⊥ b)", "relative_intensity": 15, "raman_active": false, "kinetic_energy": "Ti 73%"}, {"frequency_cm-1": 141, "symmetry": "Ag", "relative_intensity": null, "raman_active": true, "kinetic_energy": "Cu 99%"}, {"frequency_cm-1": 156, "symmetry": "Au (∥ b)", "relative_intensity": 8, "raman_active": false, "kinetic_energy": "Ti 54%, Cu 40%"}, {"frequency_cm-1": 157, "symmetry": "Bu (⊥ b)", "relative_intensity": 4, "raman_active": false, "kinetic_energy": "Cu 56%, Ti 41%"}, {"frequency_cm-1": 186, "symmetry": "Bg", "relative_intensity": null, "raman_active": true, "kinetic_energy": "Ti 63%, Cu 34%"}, {"frequency_cm-1": 193, "symmetry": "Ag", "relative_intensity": null, "raman_active": true, "kinetic_energy": "Cu 85%"}, {"frequency_cm-1": 226, "symmetry": "Au (∥ b)", "relative_intensity": 67, "raman_active": false, "kinetic_energy": "Ti 45%, O 38%, Cu 16%", "motion": "stretches Ti–O"}, {"frequency_cm-1": 232, "symmetry": "Ag", "relative_intensity": null, "raman_active": true, "kinetic_energy": "O 87%"}, {"frequency_cm-1": 247, "symmetry": "Bu (⊥ b)", "relative_intensity": 14, "raman_active": false, "kinetic_energy": "Cu 44%, O 30%, Ti 26%"}, {"frequency_cm-1": 248, "symmetry": "Bg", "relative_intensity": null, "raman_active": true, "kinetic_energy": "O 92%"}, {"frequency_cm-1": 254, "symmetry": "Bu (⊥ b)", "relative_intensity": 100, "raman_active": false, "kinetic_energy": "O 70%, Ti 24%", "motion": "stretches Ti–O"}, {"frequency_cm-1": 274, "symmetry": "Au (∥ b)", "relative_intensity": 87, "raman_active": false, "kinetic_energy": "Ti 57%, O 42%", "motion": "stretches Ti–O"}, {"frequency_cm-1": 297, "symmetry": "Bg", "relative_intensity": null, "raman_active": true, "kinetic_energy": "Cu 57%, Ti 38%"}, {"frequency_cm-1": 334, "symmetry": "Bu (⊥ b)", "relative_intensity": 18, "raman_active": false, "kinetic_energy": "O 84%, Ti 15%"}, {"frequency_cm-1": 349, "symmetry": "Bu (⊥ b)", "relative_intensity": 8, "raman_active": false, "kinetic_energy": "O 91%"}, {"frequency_cm-1": 366, "symmetry": "Au (∥ b)", "relative_intensity": 5, "raman_active": false, "kinetic_energy": "O 94%"}, {"frequency_cm-1": 388, "symmetry": "Bu (⊥ b)", "relative_intensity": 45, "raman_active": false, "kinetic_energy": "Ti 70%, O 25%", "motion": "stretches Ti–O"}, {"frequency_cm-1": 392, "symmetry": "Bg", "relative_intensity": null, "raman_active": true, "kinetic_energy": "O 99%", "motion": "stretches Ti–O"}, {"frequency_cm-1": 399, "symmetry": "Ag", "relative_intensity": null, "raman_active": true, "kinetic_energy": "O 98%"}, {"frequency_cm-1": 409, "symmetry": "Au (∥ b)", "relative_intensity": 14, "raman_active": false, "kinetic_energy": "O 98%", "motion": "stretches Ti–O"}, {"frequency_cm-1": 434, "symmetry": "Bg", "relative_intensity": null, "raman_active": true, "kinetic_energy": "O 100%", "motion": "stretches Ti–O"}, {"frequency_cm-1": 441, "symmetry": "Ag", "relative_intensity": null, "raman_active": true, "kinetic_energy": "O 57%, Ti 42%"}, {"frequency_cm-1": 456, "symmetry": "Bg", "relative_intensity": null, "raman_active": true, "kinetic_energy": "O 98%", "motion": "stretches Ti–O"}, {"frequency_cm-1": 457, "symmetry": "Au (∥ b)", "relative_intensity": 15, "raman_active": false, "kinetic_energy": "O 91%", "motion": "stretches Cu–O and Ti–O"}, {"frequency_cm-1": 481, "symmetry": "Bu (⊥ b)", "relative_intensity": 23, "raman_active": false, "kinetic_energy": "O 74%, Ti 23%"}, {"frequency_cm-1": 493, "symmetry": "Ag", "relative_intensity": null, "raman_active": true, "kinetic_energy": "O 95%"}, {"frequency_cm-1": 510, "symmetry": "Bu (⊥ b)", "relative_intensity": 4, "raman_active": false, "kinetic_energy": "O 89%", "motion": "stretches Ti–O"}, {"frequency_cm-1": 555, "symmetry": "Ag", "relative_intensity": null, "raman_active": true, "kinetic_energy": "O 74%, Ti 26%"}, {"frequency_cm-1": 561, "symmetry": "Bg", "relative_intensity": null, "raman_active": true, "kinetic_energy": "O 99%", "motion": "stretches Ti–O and Cu–O"}, {"frequency_cm-1": 594, "symmetry": "Bu (⊥ b)", "relative_intensity": 13, "raman_active": false, "kinetic_energy": "O 95%", "motion": "stretches Ti–O and Cu–O"}, {"frequency_cm-1": 606, "symmetry": "Ag", "relative_intensity": null, "raman_active": true, "kinetic_energy": "O 83%, Ti 17%", "motion": "stretches Ti–O"}, {"frequency_cm-1": 640, "symmetry": "Bu (⊥ b)", "relative_intensity": 18, "raman_active": false, "kinetic_energy": "O 59%, Ti 40%", "motion": "stretches Ti–O"}, {"frequency_cm-1": 656, "symmetry": "Au (∥ b)", "relative_intensity": 4, "raman_active": false, "kinetic_energy": "O 98%", "motion": "stretches Ti–O"}, {"frequency_cm-1": 665, "symmetry": "Ag", "relative_intensity": null, "raman_active": true, "kinetic_energy": "O 99%", "motion": "stretches Ti–O"}, {"frequency_cm-1": 700, "symmetry": "Ag", "relative_intensity": null, "raman_active": true, "kinetic_energy": "O 91%", "motion": "stretches Ti–O and Cu–O"}]}, "ground_state": {"method": "r²SCAN", "program": "dft", "energy_above_hull_meV_per_atom": 92, "magnetic_order": "antiferromagnetic"}, "notes_on_the_results": {"notes": ["The second strongest line, at 274 cm⁻¹, is 87% as strong as the strongest, so a small error could make them change places.", "The Born charges, as means over directions and each element's atoms, are 2.19 for Cu, 5.43 for Ti and −2.58 for O. A line's dipole needn't follow from the mean Born charges, since their principal values run from 1.59 to 2.65 for Cu, from 3.01 to 7.52 for Ti and from −3.89 to −1.17 for O.", "The remaining notes are on the crystal's structure and ground state.", "Without a U, the gap in r²SCAN of a compound with moments on an open d shell can be several times too narrow."]}, "run_times": {"this_property": ["r²SCAN finite-difference Γ-point phonons with their ground state (13 atoms, 180 k-points, spin-polarised): 7.1 min on 16 vCPUs (AMD EPYC).", "r²SCAN single point with Berry-phase polarisation, 24 runs (13 atoms, 392 k-points, spin-polarised): 24 to 52 s each on 16 vCPUs (AMD EPYC), summing to 14 min.", "HSE06 single point (13 atoms, 64 k-points, spin-polarised): 49 s on 16 vCPUs (AMD EPYC).", "HSE06 DFPT permittivity and Born charges with their ground state (13 atoms, 64 k-points, further k-points of its own for the field's response, spin-polarised): 3.6 min on 32 vCPUs (AMD EPYC).", "Together these used 7.9 vCPU-hours."]}}